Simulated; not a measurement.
{"formula": "Rb2KCrOF5", "space_group": "Fmm2", "property": "effective masses", "method": {"name": "r²SCAN+U without spin–orbit coupling or phonons, as the bare bands' conductivity masses, averaged over each edge's carriers at 300 K", "program": "The DFT code and BoltzTraP2 26.3.1"}, "notes": ["A carrier's mass is the harmonic mean over directions.", "The distance to the next band is the least at one k-point, among the states within 0.1 eV of the edge.", "A density-of-states mass is that of one band with both spins which would hold as many carriers.", "The moments are held in their order, which a real crystal may have lost at 300 K. Another order, even of nearly the same energy, can halve or double a heavy mass.", "These masses can depend strongly on the U, and with the same U two codes differed by a quarter in one of our tests. Real carriers in such a crystal may hop as small polarons, which are left out.", "Coordinates of k are in the reciprocal axes of the conventional cell.", "The remaining notes are on the crystal's structure and ground state.", "In our tests on five chlorides and bromides, the gap in r²SCAN with a U was up to 1.5 eV too narrow. We have tested no fluoride, whose gap may be several eV too narrow.", "r²SCAN+U can choose the wrong magnetic order, or give one to a crystal that really has none.", "With a U, an order of the d orbitals can distort a crystal far more than it really does."], "caution": "Some of these results are doubtful; see the notes after them.", "structure": {"cell": {"a": 8.725, "b": 8.843, "c": 8.767}, "sites": [["Rb", "8b", 0.25, 0.25, 0], ["K", "4a", 0, 0, 0.2474], ["Cr", "4a", 0, 0, 0.7601], ["O", "4a", 0, 0, 0.9513], ["F", "4a", 0, 0, 0.5328], ["F", "8c", 0, 0.2163, 0.7479], ["F", "8d", 0.2141, 0, 0.7358]], "relaxed_in": "r²SCAN+U (U = 1 eV on Cr)", "starting_structure": "a calculated one from the Alexandria database"}, "values": {"electron_mass_mₑ": 10, "electron_masses_by_direction_mₑ": {"along a": 8.7, "along b": 11, "along c": 12}, "electron_density_of_states_mass_mₑ": 4.7, "effective_density_of_conduction_states_at_300_K_per_cm3": 2.5e+20, "conduction_bottom_at": "zone-boundary point k = (0, 1, 0)", "distance_to_the_next_conduction_band_of_its_spin_eV": 1.87, "distance_to_the_conduction_bottom_of_the_other_spin_eV": 1.68, "hole_mass_mₑ": 13, "hole_masses_by_direction_mₑ": {"along b": 8.0, "along a": 13, "along c": 44}, "hole_density_of_states_mass_mₑ": 7.2, "effective_density_of_valence_states_at_300_K_per_cm3": 4.9e+20, "valence_top_at": "zone-boundary point k = (0, 0, 1)", "distance_to_the_next_valence_band_of_its_spin_eV": 1.26, "distance_to_the_valence_top_of_the_other_spin_eV": 1.81}, "ground_state": {"method": "r²SCAN+U", "program": "dft", "energy_above_hull_meV_per_atom": 74, "magnetic_order": "ferromagnetic", "kind_of_order_is_decided_in_this_method": false}, "notes_on_the_results": {"notes": ["The gap of these bands, 0.79 eV, is well under HSE06's, 2.56, but HSE06 can overstate the gaps of such compounds, so either may be the nearer.", "The remaining notes are on the crystal's structure and ground state.", "The crystal's relaxation began in space group I4mm with 10 atoms in the primitive cell, and didn't keep that symmetry.", "The magnetic order is undecided, since the lowest states are too close to rank with confidence.", "The gap depends on the order: in r²SCAN+U and on the same k-points, another state, with opposed spins and no net moment, has a gap that is 0.07 eV wider."], "on_the_method": {"known_error": "We have no test on magnets or on bands as narrow as its electrons' and holes', whose masses depend strongly on the functional and the U, and whose real carriers often hop as small polarons."}}, "run_times": {"this_property": ["r²SCAN+U single point with band energies, 4 runs (10 atoms, 6×6×6 k-mesh, spin-polarised): from 20 s (bands at 64 k-points) to 64 s (bands at 320 k-points) on 16 vCPUs (Intel Xeon), summing to 2.9 min.", "BoltzTraP2, band interpolation and Boltzmann transport (10 atoms, 2 bands, 129 irreducible k-points): 3 s on 4 vCPUs (Intel Xeon).", "Together these used 46 vCPU-minutes."]}}